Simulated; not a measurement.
{"formula": "MnH2P2O7", "space_group": "C2/c", "property": "magnetic ground state among collinear orders", "method": {"name": "r²SCAN+U (U = 1.7 eV on Mn)", "program": "dft", "known_error": "On oxides and halides with a U in our tests, it told rightly whether a magnet has a net moment or is an antiferromagnet in 158 of 184, missed measured ordered moments by 0.3 μB on average, and gave an order to 10 of 11 that really have none. Its competing phases and elements may have used one too. Put on one zero, their energies agreed within 0.13 meV per atom in nine of ten, but about one magnetic run in fifty ended in another state."}, "notes": ["The moments are spins alone, and a site's is that within a sphere whose radius is about 0.4 of its atom's shortest bond.", "In our tests on oxides of divalent Mn or Ni, the gap in r²SCAN with a U was mostly too narrow, by up to 1.8 eV."], "caution": "Some of these results are doubtful; see the notes after them.", "values": {"magnetic_order": "antiferromagnetic", "kind_of_order_is_decided_in_this_method": true, "net_moment_μB_per_formula_unit": 0.0, "site_moments_μB": {"Mn": [4.21, -4.21]}, "list_of_orders": [{"order": "the ground state's order (spins opposed in none of the Mn–Mn pairs at 4.71 Å and all at 5.31 Å)", "energy_meV_per_magnetic_atom": -1.4}, {"order": "spins opposed in all of the Mn–Mn pairs at 4.71 Å and none at 5.31 Å", "energy_meV_per_magnetic_atom": -1.1}, {"order": "spins opposed in half of the Mn–Mn pairs at 4.71 Å and all at 5.31 Å", "energy_meV_per_magnetic_atom": -0.9}, {"order": "spins opposed in none of the Mn–Mn pairs at 4.71 Å and half at 5.31 Å", "energy_meV_per_magnetic_atom": -0.8}, {"order": "parallel spins", "energy_meV_per_magnetic_atom": 0}]}, "structure": {"cell": {"a": 7.107, "b": 7.893, "c": 9.412, "beta": 101.03}, "sites": [["Mn", "4a", 0, 0, 0], ["H", "8f", 0.2016, 0.2947, 0.1417], ["P", "8f", 0.1686, 0.3774, 0.687], ["O", "4e", 0, 0.5303, 0.25], ["O", "8f", 0.0935, 0.2246, 0.6033], ["O", "8f", 0.1807, 0.1745, 0.1725], ["O", "8f", 0.2439, 0.0158, 0.8889]], "relaxed_in": "r²SCAN+U (U = 1.7 eV on Mn)", "starting_structure": "a calculated one from the Materials Project"}, "ground_state": {"method": "r²SCAN+U", "program": "dft", "energy_above_hull_meV_per_atom": 0}, "notes_on_the_results": {"notes": ["By their coarse meshes of k-points, the list's energies can be several meV off.", "Spins are parallel out to 4.71 Å, and opposed in all of the Mn–Mn pairs at 5.31 Å and in all at 6.63 Å. The spins form alternating (010) layers, 3.9 Å apart.", "This is the lowest state found from nine collinear starts. The list's distances and energies, per Mn, are from rougher runs with fewer k-points, on the structure relaxed from parallel spins. With the full k-points, and relaxed only where that promised a gain, this state lies 1.4 meV per Mn below parallel spins. Relaxing this order promised next to no gain, so its structure is the one to which the parallel start relaxed. The list leaves out further states, from −0.7 up."]}}